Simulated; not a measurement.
{"formula": "K3PaTe8", "space_group": "I-42m", "property": "Bader charges", "method": {"name": "r²SCAN+rVV10, with Bader's analysis of the density", "program": "our DFT code", "known_error": "In our tests on over 100 crystals, our DFT code's and VASP's mean charges of an element differed by 0.01 e in the median, and by about 0.3 e at most, in perchlorates, where our DFT code's match a calculation with all the electrons."}, "notes": ["Sites are numbered by element in the order of the structure's list, and are given only where an element's atoms differ by 0.05 e or more.", "A Bader charge is not an oxidation state: in a salt it's usually smaller, and in an alloy it also counts how the atoms share the space.", "Our own script averages the atoms' charges, and gives any maximum of the density on a bond between two like atoms of a non-metal or metalloid to those atoms.", "The values leave out spin–orbit coupling.", "The remaining notes are on the crystal's structure and ground state.", "Few compounds of Pa have been made, so a missing competing phase is likelier than usual.", "Without spin–orbit coupling, a narrow gap in r²SCAN+rVV10 of a compound of Sb, Te, Hg or Tl can be too wide as well as too narrow.", "With spin–orbit coupling a gap in r²SCAN+rVV10 is usually too narrow, so it needn't be nearer the real one than the gap without."], "structure": {"cell": {"a": 9.237, "c": 11.084}, "sites": [["K", "2a", 0, 0, 0], ["K", "4d", 0, 0.5, 0.25], ["Pa", "2b", 0, 0, 0.5], ["Te", "8i", 0.1443, 0.1443, 0.2826], ["Te", "8i", 0.2364, 0.2364, 0.5084]], "relaxed_in": "r²SCAN+rVV10", "starting_structure": "a calculated one from the Alexandria database"}, "values": {"mean_charges_e": {"K": 0.83, "Pa": 1.85, "Te": -0.54}, "charges_of_unlike_sites_e": {"Te1": -0.59, "Te2": -0.5}, "mean_basin_volumes_Å3": {"K": 23.9, "Pa": 21.4, "Te": 47.1}}, "ground_state": {"method": "r²SCAN+rVV10", "program": "our DFT code", "energy_above_hull_meV_per_atom": 61, "magnetic_order": "none"}, "run_times": {"this_property": ["Our DFT code, r²SCAN+rVV10 single point with Bader charges (12 atoms, 5×5×5 k-mesh): 31 s on 4 vCPUs (AMD EPYC)."]}}